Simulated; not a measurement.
{"formula": "Li3Ce2ZrSe6", "space_group": "C2/m", "property": "refractive index and optical absorption", "method": {"name": "r²SCAN by independent particles, moved to HSE06's gap, without excitons, local fields, phonons or spin–orbit coupling", "program": "dft"}, "notes": ["The remaining notes are on the crystal's structure and ground state.", "r²SCAN leaves the 4f electron of trivalent Ce at the Fermi level, which can make an insulator a metal. A partly filled 4f shell has several states in r²SCAN, and a calculation can end in one that is up to 0.1 eV per atom above the lowest.", "Beside the open 4f shell of trivalent Ce, Eu or Yb, the gap in r²SCAN usually opens at the 4f levels, and was 4 to 8 times too narrow in our tests on five oxides.", "r²SCAN can choose the wrong magnetic order, or give one to a crystal that really has none."], "caution": "Some of these results are doubtful; see the notes after them.", "values": {"refractive_index_at_589_nm": null, "onset_of_direct_absorption_at_1_per_μm_eV": null}, "structure": {"cell": {"a": 7.197, "b": 12.233, "c": 6.909, "beta": 109.32}, "sites": [["Li", "2a", 0, 0, 0], ["Li", "4g", 0, 0.3468, 0], ["Ce", "4h", 0, 0.173, 0.5], ["Zr", "2d", 0, 0.5, 0.5], ["Se", "4i", 0.2694, 0, 0.7453], ["Se", "8j", 0.2452, 0.345, 0.7593]], "relaxed_in": "r²SCAN", "starting_structure": "a calculated one from the Alexandria database"}, "ground_state": {"method": "r²SCAN", "program": "dft", "energy_above_hull_meV_per_atom": 40, "magnetic_order": "antiferromagnetic", "kind_of_order_is_decided_in_this_method": false}, "notes_on_the_results": {"notes": ["The unshifted direct gap is under 0.15 eV. The dipoles grow as one over that gap, and a shift doesn't shrink them, so the absorption near the edge can be far too high. So none of the figures in these notes is given as a value.", "Optical spectrum by independent particles, in the DFT code with r²SCAN, without excitons, local fields, phonons or spin–orbit coupling. Every transition is moved up by 0.37 eV, which makes the least direct gap 0.49 eV, as in HSE06. The band gap in HSE06 is 0.46 eV, and without phonons nothing is absorbed between the two.", "The transition across r²SCAN's least direct gap is forbidden or nearly so: its Kane energy 2|p|²/m is under 0.01 eV. The first one at that point whose mean Kane energy is 1 eV or more lies 2.63 eV higher.", "Averaged over polarisations, absorption reaches 1 per μm (10⁴ cm⁻¹) at 0.51 eV, which is 0.06 eV above the band gap of 0.46 eV, and 10 per μm at 1.20 eV. At 589 nm (2.10 eV) it is 3.9 per μm.", "The polarisations' onsets lie close together: their spread, from where one reaches 1 per μm to where all do, is 0.04 eV.", "Up to 7 eV, the mean ε₂, smoothed by 0.1 eV, has peaks of 5.8 at 1.3 eV, 1.9 at 1.9 eV, 7.5 at 3.5 eV and 9.2 at 6.3 eV.", "With the ions held, the mean permittivity is 8.95 in the static limit, for a long-wave index of 2.99 and a birefringence of 0.614. At 589 nm the mean refractive index is 2.48 (2.24 along b, 2.51 at 52° from a and 2.68 at 33° from c), with a birefringence of 0.433. That photon's energy lies above the direct gap, so the index there is the real part of a complex one, and can change fast with the wavelength. The mean index rises by 0.1537 from 656 to 486 nm, for an Abbe number of 9.7, which doesn't count, since the crystal absorbs at or near those wavelengths.", "Sunlight (AM1.5G) offers 66.8 mA/cm² above the band gap of 0.46 eV, of which a film 500 nm thick on a mirror, with no reflection at its front, absorbs 63.4. With only the radiative loss of a perfect absorber with that gap, the film's efficiency would be 11.9%.", "The shift exceeds the gap that it corrects, so the strength of the absorption near the edge is uncertain. In a magnet one shift for all transitions is crude, and those within an ion's own shell, which colour many such crystals, are missing. r²SCAN misplaces the f levels of Ce, so the transitions from or to them are unreliable.", "The remaining notes are on the crystal's structure and ground state.", "The magnetic order is undecided, since the lowest states are too close to rank with confidence."], "on_the_method": {"known_error": "Our tests don't cover a spectrum that fails its checks."}}, "run_times": {"this_property": ["HSE06 single point with band energies, with its SCF unconverged, 2 runs (24 atoms, 12 k-points, spin-polarised): 6.2 min (bands at 5 k-points) and 6.8 min (bands at 7 k-points) on 16 vCPUs (Intel Xeon).", "HSE06 single point with band energies, 2 runs (24 atoms, 12 k-points, spin-polarised): 40 min (bands at 7 k-points) and 67 min (bands at 5 k-points) on 16 vCPUs.", "HSE06 single point with band energies (24 atoms, 12 k-points, bands at 5 k-points, spin-polarised): 22 min on 32 vCPUs (Intel Xeon).", "PBEsol+U single point, 2 runs (24 atoms, 9 k-points, spin-polarised): 55 s to 2.0 min each on 4 vCPUs (Intel Xeon).", "PBEsol+U search for the lowest filling of the orbitals (24 atoms, 9 k-points, spin-polarised, light settings): 2.8 min on 4 vCPUs (Intel Xeon).", "r²SCAN single point with independent-particle optics, 2 runs (24 atoms, 144 k-points, spin-polarised): 3.3 min (1 k-point for the optics, 88 empty bands) and 95 min (164 empty bands, k·p interpolation between the k-points) on 16 vCPUs (Intel Xeon).", "Together these used 70 vCPU-hours."]}}